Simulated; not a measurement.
{"formula": "Hf2Rh5GaB2", "space_group": "P4/mbm", "property": "orbital make-up of the electronic states", "method": {"name": "r²SCAN, with Löwdin's projections of the states", "program": "our DFT code", "known_error": "In our tests on 61 crystals, our DFT code and VASP agreed within 0.05 eV on a centre and 1 point on a share nine times in ten, but another choice of orbitals often changes a share by 10 to 60% of itself, and typically moves a centre by 0.1 eV, or by 0.3 for an early metal's d and 0.7 for a metal's p."}, "notes": ["Our DFT code projects the states on free atoms' orbitals, made orthogonal by Löwdin's method, and our own script averages over energy, so counts and shares are approximate.", "A shell's centre is the mean energy of the middle 80% of its filled states, over all its element's atoms, and its marks are the means around their 10% and 90% points. Its count includes its share of the bonds, so a formally empty shell has one too.", "Energies are from the Fermi level, and states are counted down to −12 eV, or −17 for Hf 5d, Ga 4s, Ga 4p and B 2p. A shell may have gaps between its marks, so its centre is a mean and needn't be a level. Weight in a distant band can pull a mark far out, and the centre too.", "Densities of states are of both spins, and are converged to about 5%, except beside narrow peaks and in dips. Those at the Fermi level are averaged over about 0.1 eV, so beside a steep edge they take in its tail.", "The rest of the states lies in shells that aren't named, such as most elements' outer s, or in no orbital, as between the atoms. Most metals' empty p shells aren't projected on, so their neighbours' counts and shares take in part of that weight.", "These states are calculated without spin–orbit coupling, which would split Hf 5d."], "values": {"filled_shells": {"Hf 5d": {"electrons_per_atom": 2.8, "centre_eV": -3.81, "lower_mark_eV": -7.2, "upper_mark_eV": -1.1}, "Rh 4d": {"electrons_per_atom": 8.2, "centre_eV": -3.77, "lower_mark_eV": -6.2, "upper_mark_eV": -1.8}, "Ga 4s": {"electrons_per_atom": 1.1, "centre_eV": -7.88, "lower_mark_eV": -9.3, "upper_mark_eV": -4.6}, "Ga 4p": {"electrons_per_atom": 2.3, "centre_eV": -4.02, "lower_mark_eV": -7.2, "upper_mark_eV": -1.4}, "B 2p": {"electrons_per_atom": 2.5, "centre_eV": -5.01, "lower_mark_eV": -7.0, "upper_mark_eV": -1.8}}, "states_at_the_fermi_level_per_eV_per_atom": 0.38, "mean_states_per_eV_per_atom_in_ranges_from_the_fermi_level": {"−1.5 to 0 eV": 0.31, "−0.3 to 0 eV": 0.26, "0 to 0.3 eV": 0.44, "0 to 1.5 eV": 0.7}, "shares_at_the_fermi_level_percent": {"Rh 4d": 47, "Hf 5d": 31, "B 2p": 8, "Ga 4p": 4, "Ga 4s": 1, "the rest": 10}, "states_at_the_fermi_level_per_eV_per_atom_of_its_element": {"Hf 5d": 0.6, "Rh 4d": 0.36, "Ga 4s": 0.042, "Ga 4p": 0.14, "B 2p": 0.15}}, "structure": {"cell": {"a": 9.102, "c": 3.215}, "sites": [["Hf", "4g", 0.1757, 0.6757, 0], ["Rh", "2c", 0, 0.5, 0.5], ["Rh", "8j", 0.0709, 0.2166, 0.5], ["Ga", "2a", 0, 0, 0], ["B", "4g", 0.3767, 0.8767, 0]], "relaxed_in": "r²SCAN", "starting_structure": "a calculated one from the Alexandria database"}, "ground_state": {"method": "r²SCAN", "program": "our DFT code", "energy_above_hull_meV_per_atom": 19, "magnetic_order": "none"}, "notes_on_the_results": {"notes": ["Within 1.5 eV of the Fermi level the density of states, per eV and atom and averaged over about 0.1 eV, is highest (0.92) at +0.95 eV. It stays above half of that from +0.28 to +1.48 eV. Within 1.5 eV of the Fermi level it is lowest (0.16) at −0.55 eV."]}, "run_times": {"this_property": ["Our DFT code, r²SCAN single point with density of states (20 atoms, 176 k-points, 1,280-point k-mesh for the density of states): 96 s on 16 vCPUs (Intel Xeon)."]}}